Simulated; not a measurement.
{"formula": "C11H10BrN3O", "space_group": "P-1", "property": "orbital make-up of the electronic states", "method": {"name": "r²SCAN+rVV10, with Löwdin's projections of the states", "program": "our DFT code", "known_error": "In our tests on 61 crystals, our DFT code and VASP agreed within 0.05 eV on a centre and 1 point on a share nine times in ten, but another choice of orbitals often changes a share by 10 to 60% of itself, and typically moves a centre by 0.1 eV, or by 0.3 for an early metal's d and 0.7 for a metal's p."}, "notes": ["Our DFT code projects the states on free atoms' orbitals, made orthogonal by Löwdin's method, and our own script averages over energy, so counts and shares are approximate.", "A shell's centre is the mean energy of the middle 80% of its filled states, over all its element's atoms, and its marks are the means around their 10% and 90% points. Its count includes its share of the bonds, so a formally empty shell has one too.", "What a shell has below the lowest energy that is counted, as in the 2s bands of N, O and F, is left out, so its count can be short.", "Energies are from the valence-band top, and states are counted down to −12 eV. A shell may have gaps between its marks, so its centre is a mean and needn't be a level. Weight in a distant band can pull a mark far out, and the centre too.", "The shares of the highest filled and the lowest empty state are means over any states that are degenerate with them. Those within 0.3 eV can differ, since a flatter band nearby can outweigh that state.", "The rest of the states lies in shells that aren't named, such as most elements' outer s, or in no orbital, as between the atoms.", "These states are calculated without spin–orbit coupling, which would split Br 4p.", "The remaining notes are on the crystal's structure and ground state.", "In a crystal of molecules, the gap in r²SCAN+rVV10 was typically 35 to 45% narrower than by G₀W₀ in our tests."], "structure": {"cell": {"a": 5.464, "b": 6.451, "c": 15.085, "alpha": 85.95, "beta": 79.81, "gamma": 89.36}, "sites": [["C", "2i", -0.0051, 0.1156, 0.347], ["C", "2i", 0.153, 0.7107, 0.6643], ["C", "2i", 0.1753, 0.0794, 0.4076], ["C", "2i", 0.2107, 0.5265, 0.6115], ["C", "2i", 0.2803, 0.4183, 0.1224], ["C", "2i", 0.3355, 0.4105, 0.8062], ["C", "2i", 0.3235, 0.8825, 0.3995], ["C", "2i", 0.3453, 0.6264, 0.104], ["C", "2i", 0.3992, 0.619, 0.7871], ["C", "2i", 0.41, 0.2948, 0.1773], ["C", "2i", 0.4649, 0.2865, 0.8609], ["H", "2i", 0.1135, 0.3875, 0.6452], ["H", "2i", 0.1548, 0.5542, 0.5462], ["H", "2i", 0.134, 0.3521, 0.0933], ["H", "2i", 0.1816, 0.3442, 0.7814], ["H", "2i", 0.1982, 0.7488, 0.4126], ["H", "2i", 0.365, 0.1316, 0.1913], ["H", "2i", 0.4099, 0.494, 0.6019], ["H", "2i", 0.4238, 0.8741, 0.3303], ["H", "2i", 0.4114, 0.1257, 0.8774], ["H", "2i", 0.4539, 0.8748, 0.4465], ["O", "2i", 0.2077, 0.209, 0.4601], ["N", "2i", 0.0291, 0.0174, 0.7175], ["N", "2i", 0.1766, 0.9379, 0.7687], ["N", "2i", 0.2544, 0.7497, 0.737], ["Br", "2i", 0.1772, 0.7976, 0.0268]], "relaxed_in": "r²SCAN+rVV10", "starting_structure": "a measured one from the Crystallography Open Database"}, "values": {"filled_shells": {"C 2p": {"electrons_per_atom": 2.8, "centre_eV": -4.72, "lower_mark_eV": -9.2, "upper_mark_eV": -0.9}, "H 1s": {"electrons_per_atom": 0.7, "centre_eV": -4.99, "lower_mark_eV": -9.0, "upper_mark_eV": -3.0}, "O 2p": {"electrons_per_atom": 4.6, "centre_eV": -2.94, "lower_mark_eV": -6.2, "upper_mark_eV": -0.2}, "N 2p": {"electrons_per_atom": 3.1, "centre_eV": -4.42, "lower_mark_eV": -10.0, "upper_mark_eV": -1.0}, "Br 4p": {"electrons_per_atom": 5.0, "centre_eV": -2.02, "lower_mark_eV": -5.3, "upper_mark_eV": -0.4}}, "shares_within_0.3_eV_of_the_valence_band_top_percent": {"O 2p": 40, "C 2p": 37, "Br 4p": 14, "N 2p": 6, "H 1s": 1, "the rest": 3}, "shares_within_0.3_eV_of_the_conduction_band_bottom_percent": {"C 2p": 64, "O 2p": 18, "N 2p": 8, "H 1s": 6, "Br 4p": 1, "the rest": 4}, "shares_of_the_highest_filled_state_percent": {"C 2p": 58, "Br 4p": 31, "N 2p": 7, "O 2p": 2, "the rest": 2}, "shares_of_the_lowest_empty_state_percent": {"C 2p": 70, "O 2p": 14, "H 1s": 6, "N 2p": 6, "Br 4p": 1, "the rest": 4}}, "ground_state": {"method": "r²SCAN+rVV10", "program": "our DFT code", "energy_above_hull_meV_per_atom": 306, "magnetic_order": "none"}, "notes_on_the_results": {"notes": ["The remaining notes are on the crystal's structure and ground state.", "Its volume ends 5% smaller than in the measured structure from which it began. The calculation leaves out thermal and zero-point expansion."]}, "run_times": {"this_property": ["Our DFT code, r²SCAN+rVV10 single point with density of states (52 atoms, 60 k-points, 396-point k-mesh for the density of states): 2.4 min on 16 vCPUs (Intel Xeon)."]}}